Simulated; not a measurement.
{"formula": "Cr2FeGe", "space_group": "Ama2", "property": "magnetic ground state among collinear orders", "method": {"name": "r²SCAN", "program": "dft", "known_error": "On metals of V to Ni other than oxides and halides in our tests, it told rightly whether a magnet has a net moment or is an antiferromagnet in 82 of 96, made strong magnets' net moments 14% too large on average, and gave moments to 13 of 22 that have no magnetic order. Its competing phases and elements may have used any of our builds. Put on one zero, their energies agreed within 0.13 meV per atom in nine of ten, but about one magnetic run in fifty ended in another state."}, "notes": ["The moments are spins alone, and a site's is that within a sphere whose radius is about 0.4 of its atom's shortest bond.", "A label such as Cr1 counts that element's sites, in the structure's order.", "r²SCAN puts the magnetic metals Cr, Fe and Co too low in energy beside many of their compounds, so one that has been made can seem unstable, most of all where that element is among its competing phases.", "Plain r²SCAN's moments in the antiferromagnetic metals that we tested were about right where the measured ones are large, but 1 to 2 μB too high where those are about 2 μB or less. Plain r²SCAN also gives moments, small or large, to many metals that have no magnetic order.", "r²SCAN's large moments on Cr made several metals' volumes over 5% too large in our tests."], "caution": "Some of these results are doubtful; see the notes after them.", "values": {"magnetic_order": "antiferromagnetic", "kind_of_order_is_decided_in_this_method": true, "net_moment_μB_per_formula_unit": 0.0, "site_moments_μB": {"Cr1": [2.61, -2.61], "Cr2": [2.58, -2.58], "Fe": [2.51, -2.51]}, "list_of_orders": [{"order": "the ground state's order (spins opposed in all of the Cr1–Cr1 pairs at 2.30 Å, none of the Cr2–Fe pairs at 2.40 Å and half of the Cr1–Fe pairs at 2.87 Å)", "energy_meV_per_magnetic_atom": -112}, {"order": "spins opposed in all of the Cr1–Cr1 pairs at 2.30 Å, all of the Cr2–Fe pairs at 2.40 Å and half of the Cr1–Fe pairs at 2.87 Å", "energy_meV_per_magnetic_atom": -71}, {"order": "spins opposed in none of the Cr1–Cr1 pairs at 2.30 Å, none of the Cr2–Fe pairs at 2.40 Å and all of the Cr1–Fe pairs at 2.87 Å (1.6 to 2.4 μB on Cr)", "energy_meV_per_magnetic_atom": 0}]}, "structure": {"cell": {"a": 4.608, "b": 6.742, "c": 6.822}, "sites": [["Cr", "4a", 0, 0, 0], ["Cr", "4b", 0.25, 0.1208, 0.3722], ["Fe", "4b", 0.25, 0.3708, 0.1208], ["Ge", "4b", 0.25, 0.2427, 0.7445]], "relaxed_in": "r²SCAN", "starting_structure": "a guess, made by putting other elements into another crystal's structure, and relaxing or resizing it with learned potentials"}, "ground_state": {"method": "r²SCAN", "program": "dft", "energy_above_hull_meV_per_atom": 123}, "notes_on_the_results": {"notes": ["By their coarse meshes of k-points, the list's energies can be several meV off.", "Spins are opposed in all of the Cr1–Cr1 pairs at 2.30 Å and in none of the Cr2–Fe pairs at 2.40 Å. The spins form (100) layers 1.2 Å apart, two up and two down.", "This is the lowest state found from 37 collinear starts. The list's distances and energies, per Cr or Fe atom, are from rougher runs with fewer k-points, on one structure close to the final one. With the two compared states relaxed and with the full k-points, this state lies 137 meV per Cr or Fe atom below parallel spins. The list leaves out further states, from +42 up.", "In its magnetic order, a distortion shifts atoms by up to 0.10 Å, which is averaged out in the structure that is given.", "In the relaxed state with parallel spins, an ion's moment is under half of its size here, so that difference isn't a coupling of the spins."]}}